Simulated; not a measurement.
{"formula": "HfZr2Ru5B2", "space_group": "P4/mbm", "property": "plasma frequency and Fermi velocity", "method": {"name": "r²SCAN", "program": "The DFT code and BoltzTraP2 26.3.1", "known_error": "In our tests on 28 metals, its plasma frequencies missed the measured ones by 13% in the median and were mostly too high, most of all in the magnets Fe and FeSn, at 1.7 and 2.6 times the measured."}, "notes": ["BoltzTraP2 interpolated the bands from 524 irreducible k-points. The sums over the Fermi surface are at 300 K, without spin–orbit coupling. The plasma frequency is Drude's, unscreened. All electrons are taken to have one mean free path λ, which isn't calculated. Correlations that make electrons heavier are left out."], "values": {"plasma_frequency_eV": 3.38, "rms_fermi_velocity_1e5_m_per_s": 3.38, "resistivity_times_mean_free_path_1e-16_ohm_m2": 16.1, "lowest_plasma_frequency_eV": 3.33, "highest_plasma_frequency_eV": 3.48, "resistivity_times_mean_free_path_along_best_axis_1e-16_ohm_m2": 14.1, "resistivity_times_mean_free_path_along_worst_axis_1e-16_ohm_m2": 17.3}, "structure": {"cell": {"a": 9.483, "c": 3.122}, "sites": [["Hf", "2a", 0, 0, 0], ["Zr", "4g", 0.175, 0.675, 0], ["Ru", "2c", 0, 0.5, 0.5], ["Ru", "8j", 0.0727, 0.2206, 0.5], ["B", "4g", 0.3781, 0.8781, 0]], "relaxed_in": "r²SCAN", "starting_structure": "a calculated one from the Alexandria database"}, "ground_state": {"method": "r²SCAN", "program": "dft", "energy_above_hull_meV_per_atom": 0, "magnetic_order": "none"}, "notes_on_the_results": {"notes": ["The plasma frequency is 3.33 eV in the ab plane and 3.48 along c, with a root mean square of 3.38. On their own k-mesh, these sums have 0.54 states per eV and atom at the Fermi level.", "The resistivity times λ is 17.3 × 10⁻¹⁶ Ω m² in the ab plane and 14.1 along c, with a harmonic mean of 16.1."]}, "run_times": {"this_property": ["r²SCAN single point with band energies, 7 runs (20 atoms, 162 k-points): from 11 s (bands at 42 k-points) to 80 s (bands at 320 k-points) on 16 vCPUs (Intel Xeon), summing to 5.7 min.", "BoltzTraP2, band interpolation and Boltzmann transport, 4 runs (20 atoms): from 3 s (13 bands, 42 irreducible k-points) to 8 s (13 bands, 524 irreducible k-points) on 4 vCPUs (AMD EPYC), summing to 18 s.", "Together these used 93 vCPU-minutes."]}}